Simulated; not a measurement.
{"formula": "Hf2Zn2In", "space_group": "P4/mbm", "property": "electric field gradients and quadrupole couplings", "method": {"name": "r²SCAN", "program": "dft", "known_error": "In our tests on 74 crystals, 83 quadrupole couplings of various elements lay typically 10% from the measured ones, and within 25% four times in five, though small ones can be far off."}, "notes": ["The gradients are for atoms at rest. Vzz is the tensor's principal value of largest size. A coupling is the size of eQVzz/h, for the isotope's tabulated quadrupole moment Q (Stone, IAEA, INDC(NDS)-0833, 2021).", "Spin–orbit coupling is left out, which can move the gradients at and beside Hf and In. In our tests it moved some heavy elements' by next to nothing, and Bi's in Bi₂Se₃ by over half."], "caution": "Some of these results are doubtful; see the notes after them.", "values": {"sites": {"Hf": {"Vzz_1e21_V_per_m2": -21.7, "asymmetry": 0.45, "isotope": "177Hf", "quadrupole_coupling_size_MHz": 1769, "highest_NQR_line_MHz": 371}, "Zn": {"Vzz_1e21_V_per_m2": -5.59, "asymmetry": 0.98, "isotope": "67Zn", "quadrupole_coupling_size_MHz": 16.5, "highest_NQR_line_MHz": 4.38}, "In": {"Vzz_1e21_V_per_m2": 1.6, "asymmetry": 0.0, "Vzz_axis": "along c", "isotope": "115In", "quadrupole_coupling_size_MHz": 29.8, "highest_NQR_line_MHz": 4.97}}}, "structure": {"cell": {"a": 6.708, "c": 4.114}, "sites": [["Hf", "4g", 0.1663, 0.6663, 0], ["Zn", "4h", 0.3726, 0.8726, 0.5], ["In", "2b", 0, 0, 0.5]], "relaxed_in": "r²SCAN", "starting_structure": "a calculated one from the Alexandria database"}, "ground_state": {"method": "r²SCAN", "program": "dft", "energy_above_hull_meV_per_atom": 16, "magnetic_order": "none"}, "notes_on_the_results": {"notes": ["By Löwdin's projections, In's p orbital along the axis of Vzz holds 0.98 electrons, and the two across it 1.05 each on average. These counts move charge from anions to cations, so they compare only between sites with like neighbours, and to about 0.03 electron. In our tests an imbalance of under 0.2 electron followed the gradient poorly.", "At Hf and Zn, a coarser mesh of k-points may change the gradient by up to a quarter, or by 0.04 × 10²¹ V/m² where it is small.", "Where the asymmetry is near 1, Vzz's sign and axis say little.", "The remaining notes are on the crystal's structure and ground state.", "The crystal lies 16 meV per atom above another structure of this formula, one from OQMD in space group Cmmm."]}, "run_times": {"this_property": ["r²SCAN single point with electric field gradients (10 atoms, 2,106 k-points): 24 s on 16 vCPUs (AMD EPYC).", "r²SCAN single point with electric field gradients (10 atoms, 980 k-points): 27 s on 4 vCPUs (AMD EPYC).", "r²SCAN single point (10 atoms, 504 k-points): 22 s on 4 vCPUs (AMD EPYC).", "Together these used 9.7 vCPU-minutes."]}}